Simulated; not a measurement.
{"film": "amorphous In–Ga–Zn oxide (In:Ga:Zn = 10:1:1)", "defect": "one added H", "series": "Added H atoms in amorphous In–Ga–Zn oxide (In:Ga:Zn = 10:1:1), from site to site", "method": "Plane-wave PAW DFT in our DFT code, at the one k-point (¼, ¼, ¼) and at the film's own fixed lattice. r²SCAN found the structures, with the middle of a smooth cutoff at 330 eV in the searches and then at 540 eV. HSE06, DD-PBE0 and HISS are single points at those structures, at 510 eV. DD-PBE0 has 1/ε∞ = 0.25 of exact exchange, by the film's calculated ε∞, and HISS is a double range-separated hybrid. An even number of electrons was relaxed without spin, and then tested for a lower magnetic state in r²SCAN, but in the hybrids only at saddles with a narrow gap. \"HSE06, relaxed\" is no single point, but has each structure converged again in HSE06. At each charge DFT relaxed starting structures about the site, and for a full shell that stayed there a learned potential proposed more. The lowest form at the site was taken, which needn't be the lowest in the cell. Where hops were searched, it then settled, step by step, into any lower minimum that it reaches with its electrons kept, either over less than 0.2 eV or, if that minimum is no hop away, by a way no higher than its lowest hop. Values are for the settled form unless they say otherwise. H was searched throughout one sphere, of radius 3.5 Å about an O, so its forms lie at different places. At +1 it's a hydroxyl. At −1 it was searched as H⁻ on metal, and separately as a hydroxyl beside two electrons that metals trap within 4.2 Å of the H, and a level takes the lower of those in each method unless it says otherwise. That second search mostly began by drawing two metals together as the O between them made way. It had no learned potential, hops or settling, so how fast its form arises is unknown, and charge 0 wasn't started from it. A formation energy has the Fermi level at the conduction edge, counts O from ½O₂ and H from ½H₂ at rest, and has Kumagai and Oba's correction for a charge's images. A level (q/q′) is the Fermi level at which those charges tie. Levels are counted from the same method's conduction edge in the perfect cell, with its atoms at rest, so a negative one is in the gap and a positive one in the band. That edge is at Γ, from a 2×2×2 mesh. Electrons that spread over more than a quarter of the atoms are the band's, and give no value. Atoms' shares and charges, lengths and harmonic wavenumbers are r²SCAN's. A free energy adds the ideal gas and three modes for each atom that comes or goes, and no other change in the film's vibrations or edges. To see whether the glass itself had relaxed, each full shell's form was undone, with any missing O put back in the best of up to 25 holes. A form one hop away wasn't, and may include such a gain. It's the end of one of the lowest few hops, and others may end lower. In, Ga and Zn count as bonded to O within 2.65, 2.35 and 2.5 Å, and to H within 2.45, 2.2 and 2.25. A bond to O is broken or made if it passes that by 0.15 Å on both sides. Coordinates are in Å from the O, the vacant site, the H or the middle of two H.", "film's_making": "The film is modelled by 7 cubic, periodic and stoichiometric cells of 177 atoms, with no surface and no hydrogen of their own. A learned potential cooled each from a melt, at 30 K/ps from 1,900 to 700 K, at no pressure. Most compositions were cooled more slowly, but those like this one then tend to crystallise. 1 more of this film's cells was dropped for beginning to crystallise. r²SCAN relaxed the cells to zero pressure, though a cube keeps a shear stress of about 1 GPa, and aged them: it put a vacancy (neutral, and +2) or a proton at each O, or a hydride beside each metal atom, relaxed, undid that and relaxed again, and kept any form that was over 0.04 eV lower with no O–O or metal–metal bond. A wider search can still find lower ones. A sputtered or ALD film isn't made so, and its structure may differ.", "known_errors": "At 34 sites r²SCAN's search was repeated with twice the effort and another seed. Of their 60 forms, 49 kept their energy within 0.05 eV. Seven came out lower, by up to 0.4 eV (about 30% of r²SCAN's gap), and four higher, by up to 0.75. Forms in five compositions were relaxed again in cells eight times as large, in r²SCAN at the lower cutoff and with no new search. Some bare vacancies then gave their electrons to the band, and fell by 0.4 to 1.5 eV (30% of r²SCAN's gap or more), so the small cell can hold forms that a film wouldn't. They were all three neutral ones whose filled level lay within 0.3 eV of the conduction edge, three of 13 from there to 0.7, and seven of nine at +1 within 0.6, but none of 13 deeper forms. With electrons kept at the defect, 39 levels moved by 0.05 eV (root mean square; 4% of that gap), and 81 formation energies by 0.06, but 20 others, in which more than five atoms move over 0.5 Å, by 0.18 (15%). At the same structures, 16 r²SCAN levels differed in VASP by 0.04 eV, and 40 formation energies by 0.07 (root mean squares; 3 and 5% of the gap). From each method's conduction edge, 29 levels lay on average 0.57 eV higher in r²SCAN than in the RPA with G₀W₀'s edge, and 0.40 higher in HSE06 (19 and 14% of G₀W₀'s gap). DD-PBE0's and HISS's differed from the RPA's by 2 and 5% of it (root mean squares), though their gaps are 17% wider. Those tests were made before the hydroxyl was searched at −1. With about twice the starts its energy stayed within 0.05 eV at 17 of 24 sites, fell at six, by up to 0.3 eV (about 25% of r²SCAN's gap), and rose at one, by 0.4. A site then also starts from the whole cell's other minima, which lowered about one in eight, by a median of 0.3 eV and up to 1.2. Others may be missed by as much. In cells eight times as large, 20 forms with two electrons trapped beside one H were relaxed again too. Five of the nine whose filled level lay over r²SCAN's conduction edge or within 0.3 eV of it gave them to the band, but none of 11 deeper ones. With their electrons kept, their levels moved by 0.05 eV (root mean square; 3% of r²SCAN's gap). With the hydroxyl, 13 r²SCAN levels differed in VASP by 0.02 eV (2% of the gap), and 11 lay on average 0.57 eV over the RPA's, HSE06's 0.36 over, DD-PBE0's 0.04 under and HISS's 0.06 over (19, 12, 1 and 2% of G₀W₀'s gap). The correction for images puts its whole charge at the H, which by a model of two point charges lowers its level by about 0.02 eV.", "lab_check": "We found no measured thermodynamic level or formation energy of this defect in an amorphous film, so those and their trends with composition are unchecked. r²SCAN and HSE06 make H a shallow donor in crystalline ZnO, In₂O₃ and β-Ga₂O₃, as H or muonium is observed to be, while DD-PBE0 and HISS put its (+1/−1) level 0.3 eV under β-Ga₂O₃'s conduction edge. In dense amorphous InGaZnO₄ each method makes the lowest H⁺ stabler than the lowest H⁻ up to the conduction edge, in all eight cells, and in HSE06 no neutral atom was stable at any of 58 sites, as measured carriers and muons imply. A hydroxyl beside two trapped electrons, which was searched after that check, is stabler than the cell's lowest H⁺ at the edge in one of them in DD-PBE0 and HISS, and in none in r²SCAN or HSE06. With no bar set, H⁻'s filled level there (at the 50 or so sites where it stood out from the valence band) was on average 27% shallower in HSE06 than a measured state that grows with H but may be OH's, and 3 to 6% deeper in HISS and DD-PBE0. Five of hydrogen's harmonic wavenumbers in crystalline ZnO and In₂O₃ were 5.3% from measured ones in r²SCAN (root mean square, with the stretches' anharmonicity taken out), which just misses our bar of 5%. HSE06's gap of amorphous InGaZnO₄ is 21% under measured ones, and DD-PBE0's and HISS's are 8 to 9% over.", "cell": {"atoms": "In60 Ga6 Zn6 O105", "side_Å": 13.43, "film's_density_g/cm³": 6.57}, "site": "cell 7, site 153, an O that was chosen at random, apart from its cell's others", "cell's_gap_eV": {"r²SCAN": 1.16, "HSE06": 2.12, "DD-PBE0": 2.81, "HISS": 3.02, "HSE06, relaxed": 2.11}, "calculated_static_permittivity_in_the_correction": 14.6, "charges": [{"charge": "+1", "starting_structures": "55, of which 11 went to another place or bonding", "hydrogen_is": "a hydroxyl", "hydrogen": [{"nearest_O_Å": 0.972, "next_O_Å": 2.58, "between_those_O_Å": 3.02, "Bader_charge_e": 0.6}], "from_the_chosen_site_Å": 2.86, "film's_change": {"furthest_move": "O by 0.40 Å"}, "H's_wavenumbers_cm⁻¹": [3664, 812, 705], "of_which_the_images'_correction_in_r²SCAN_eV": 0.11}, {"charge": "0", "searched_without": "any start from the hydroxyl beside trapped electrons, which with one electron may be a form too, and the lowest", "starting_structures": "2, of which 1 gave electrons to the conduction band", "hydrogen_is": "H on metal", "hydrogen": [{"nearest_O_Å": 2.197, "its_metals": "Zn at 1.75 Å (4 O), In at 2.23 Å (5 O)", "Bader_charge_e": -0.17}], "from_the_chosen_site_Å": 3.02, "film's_change": {"furthest_move": "O by 0.90 Å", "move_over_0.5_Å": "3 O and 1 In", "bonds_broken": "1 In–O and 1 Ga–O", "bonds_made": "3 In–O"}}, {"charge": "−1", "starting_structures": "45, of which 22 gave electrons to the conduction band and 8 went to another place or bonding", "hydrogen_is": "H on metal", "hydrogen": [{"nearest_O_Å": 2.751, "its_metals": "In at 1.74 Å (4 O), Zn at 2.19 Å (4 O)", "Bader_charge_e": -0.37}], "from_the_chosen_site_Å": 3.08, "film's_change": {"furthest_move": "O by 2.14 Å", "move_over_0.5_Å": "5 O and 3 In", "bonds_broken": "7 In–O and 1 Ga–O", "bonds_made": "6 In–O"}, "atoms_within_3.5_Å_xyz": "H 0.00 0.00 0.00; In -0.61 -1.07 1.24; Zn 1.75 1.23 -0.49; O 0.02 -2.24 -1.60; O 2.42 0.45 1.25; O 0.53 2.51 -1.31; O 2.41 -0.08 -1.77; O -0.34 0.47 2.96; Ga 1.83 -1.77 -1.62; O -2.00 -0.13 -2.28; In -1.30 1.77 -2.19; O -2.09 2.35 -0.31; O -2.62 -0.74 1.92; O 0.92 -1.96 2.55; O 2.05 -2.80 -0.07; O -0.89 -3.21 0.97; In -0.51 3.44 0.36", "H's_wavenumbers_cm⁻¹": [1657, 607, 532], "of_which_the_images'_correction_in_r²SCAN_eV": 0.1}, {"charge": "−1", "starting_structures": "98, of which 71 gave electrons to the conduction band, 3 went to another place or bonding and 2 trapped their charge elsewhere in the film. The structure given was relaxed from a minimum of another search in this cell", "hydrogen_is": "a hydroxyl", "hydrogen": [{"nearest_O_Å": 0.984, "next_O_Å": 1.79, "between_those_O_Å": 2.75, "nearest_O's_metals": "In at 2.04 Å (5 O), Zn at 2.09 Å (5 O)", "Bader_charge_e": 0.61}], "trapped_electrons": {"of_the_highest_filled_level": "In with 4 O has 19% (and gains 0.69 e), In with 5 O has 7% (and gains 0.22 e), In with 4 O has 5% (and gains 0.18 e)", "closest_of_those_metals": "In–In at 2.94 Å, against 4.13 in the perfect film"}, "from_the_chosen_site_Å": 3.3, "film's_change": {"furthest_move": "O by 2.35 Å", "move_over_0.5_Å": "7 O and 3 In", "bonds_broken": "7 In–O and 2 Ga–O", "bonds_made": "4 In–O"}, "H's_wavenumbers_cm⁻¹": [3332, 1201, 697], "trapped_electrons'_Kohn–Sham_level_eV": {"r²SCAN": 0.05, "HSE06": -0.38, "DD-PBE0": -1.02, "HISS": -0.79, "HSE06, relaxed": -0.63}, "of_which_the_images'_correction_in_r²SCAN_eV": 0.1, "relaxed_at_+1,_in_r²SCAN_at_the_lower_cutoff": {"over_the_form_given_at_+1_eV": 1.31, "film's_furthest_atom_from_its_first_place_Å": 1.75}}], "level_(+1/−1)_from_the_conduction_edge_eV": {"r²SCAN": 1.1, "HSE06": 0.83, "DD-PBE0": 0.52, "HISS": 0.28}, "that_level_with_each_form_at_−1_eV": {"searched as H⁻ on metal": {"r²SCAN": 1.1, "HSE06": 0.83, "DD-PBE0": 0.52, "HISS": 0.28}}, "stable_charge_at_the_conduction_edge,_before_any_hop": {"r²SCAN": "+1", "HSE06": "+1", "DD-PBE0": "+1", "HISS": "+1"}, "those_methods_agree_on_it": true, "notes": ["At charge +1, relaxing in HSE06 led to another structure, with a move of 0.6 Å, so that has no value.", "At charge 0, in relaxed HSE06, the electrons lie in the conduction band, so there is no value.", "At charge 0, the program warns of gap_may_close in relaxed HSE06.", "At charge 0, relaxing in HSE06 led to another structure, with a move of 1.4 Å, so that has no value.", "In the first form at −1, the film doesn't go back once the defect is undone, but in r²SCAN stays 0.36 eV over where it began.", "HSE06's relaxation of the perfect film moved an atom by 0.6 Å, so its formation energies may include a change of the film's own.", "In the second form at −1, in r²SCAN, the highest filled level lies over the conduction edge or within 0.3 eV of it, so in a larger cell the band may take its electrons.", "In the second form at −1, the film doesn't go back once the defect is undone, but in r²SCAN stays 1.19 eV over where it began.", "The second search at −1 passed over 1 of its lowest minima, as undoing such a one left the glass itself lower."], "note_on_the_runs": "A run of rough relaxations has up to four, with the time of all and the steps of the longest.", "run_times": ["rough r²SCAN relaxations of a search, in our DFT code, 28 runs (177 to 178 atoms): 43 to 528 s each on 8 vCPUs (AMD EPYC, Intel Xeon).", "relaxations with a learned potential, and not DFT, 2 runs (178 atoms): 10 s each on one shared H100.", "r²SCAN relaxation and single point, in our DFT code, 6 runs (177 to 178 atoms): 214 to 580 s each on 8 vCPUs (AMD EPYC, AMD EPYC 9755, Intel Xeon).", "single points in HSE06, DD-PBE0, HISS, with the search for lower states, in our DFT code, 4 runs (178 atoms): 41 to 111 s each on one H100.", "HSE06 relaxation and single point, in our DFT code, 4 runs (178 atoms): 23 to 73 s each on one H100.", "r²SCAN force constants by finite differences, in our DFT code, 3 runs (178 atoms): 355 to 853 s each on 8 vCPUs (AMD EPYC, AMD EPYC 9755, Intel Xeon).", "rough r²SCAN relaxations of a search, in our DFT code, 31 runs (177 to 178 atoms): 151 to 2,051 s each on 4 vCPUs (AMD EPYC, Intel Xeon).", "the molecule H₂ in each method, in our DFT code (2 atoms): 65 s on one H200.", "rough r²SCAN relaxations of a search, in our DFT code (177 atoms): 9 s on one H200.", "r²SCAN relaxation and single point, in our DFT code (177 atoms): 16 s on one H200.", "single points in HSE06, DD-PBE0, HISS, with the search for lower states, in our DFT code (177 atoms): 48 s on one H200.", "HSE06 relaxation and single point, in our DFT code (177 atoms): 28 s on one H200.", "single points in r²SCAN, HSE06, DD-PBE0, HISS, with the search for lower states, in our DFT code (177 atoms): 148 s on one H200.", "single points in HSE06, with the search for lower states, in our DFT code (177 atoms): 44 s on one H200."]}